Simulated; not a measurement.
{"formula": "BaLaON", "space_group": "R3m", "property": "spin–orbit splittings at the band edges", "method": {"name": "r²SCAN with spin–orbit coupling", "program": "dft", "known_error": "In our tests on 11 semiconductors with no atom heavier than tellurium, r²SCAN's split-off energies were typically 5% under the measured ones (in Carrier and Wei, arXiv:cond-mat/0403409), while its gaps are usually too narrow, and its spin splittings have had only one test against measurement (Sakano et al., arXiv:1205.3005)."}, "notes": ["The bands, and so the gap, were made self-consistent with spin–orbit coupling, with no atom moved.", "Coordinates of k are in the reciprocal axes of the conventional cell.", "The remaining notes are on the crystal's structure and ground state.", "The gap in r²SCAN is typically 20 to 30% too narrow, by our tests."], "values": {"r²SCAN_gap_without_the_coupling_eV": 1.24, "r²SCAN_gap_with_the_coupling_eV": 1.2, "valence_top_at": "near k = (0.02, 0.49, 0.98)", "conduction_bottom_at": "zone-boundary point k = (0, 0.5, 1)", "valence_spin_splitting_meV": 6, "valence_spin_splitting_coefficient_α_eV_Å": 0.1, "conduction_spin_splitting_meV": 0, "conduction_spin_splitting_coefficient_α_eV_Å": "under 0.05"}, "structure": {"cell": {"a": 3.808, "c": 19.06}, "sites": [["Ba", "3a", 0, 0, 0], ["La", "3a", 0, 0, 0.4983], ["O", "3a", 0, 0, 0.2483], ["N", "3a", 0, 0, 0.7696]], "relaxed_in": "r²SCAN", "starting_structure": "a calculated one from the Alexandria database"}, "ground_state": {"method": "r²SCAN", "program": "dft", "energy_above_hull_meV_per_atom": 45, "magnetic_order": "none"}, "notes_on_the_results": {"notes": ["Without the coupling, neither edge is a threefold level that lies clear of the other bands, so no split-off energy is given.", "Spins at the valence edge: the band's two branches lie 6.5 meV apart. The edge lies 0.035 Å⁻¹ from the zone-boundary point k = (0, 0.5, 1), where time reversal makes them meet, and 1.2 meV higher than the band there. Near that point they part by 2αk, with a linear coefficient α of 0.10 eV Å along [1 0 0], under 0.05 roughly along [1 2 0], and next to nothing at right angles to both. The spins mix Rashba's pattern with Dresselhaus's. Their component along any one axis makes up at most 86% of their squared length, with each direction of k weighted by its splitting squared. The points that are equivalent to it, or nearly, have other axes, and over them all the share is 82%. Rashba's pattern makes up 56% of the spins' squared length, with the same weights.", "Spins at the conduction edge: the band's two branches lie within 1 meV of each other. Near the zone-boundary point k = (0, 0.5, 1) they have no splitting that is linear in k, or one with a coefficient under 0.05 eV Å. The fit gives about 0.031, which is too small to be resolved here."]}, "run_times": {"this_property": ["r²SCAN+SOC single point with band energies (4 atoms, 108 k-points, with a search for the band edges over many further k-points): 21 s on 4 vCPUs (Intel Xeon)."]}}